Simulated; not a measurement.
{"formula": "C12H9Br2IN2Zn", "space_group": "P-1", "property": "relaxed structure and formation energy", "method": {"name": "r²SCAN+rVV10", "program": "dft", "known_error": "On molecular and organic crystals with hydrogen in our tests, none with a Hubbard U, it put 14 formation energies 0.1 eV per atom below their measured enthalpies, and made volumes 5% too small, on average. Its competing phases and elements may have used any of our builds. Put on one zero, their energies agreed within 0.13 meV per atom in nine of ten, but about one magnetic run in fifty ended in another state."}, "notes": ["The values with spin–orbit coupling rest on a further run, with no atom moved. All the others leave it out.", "The hull is built from a list of measured and predicted phases of these elements, in the same method. Most of those were relaxed by a learned potential and then loosely by DFT, which in a few left the potential's cell as it was.", "The formation energy leaves out zero-point energy, which matters with so much hydrogen.", "The cohesive energy is relative to free atoms, and not to free molecules.", "An organic compound can lie far above the hull and still keep, since its bonds change only over high barriers.", "The groups are judged by their atoms' distances, and leave out bonds to metals.", "A label such as N1 counts that element's sites, in the structure's order.", "Our list of phases has no other structure of this formula, so none was compared."], "caution": "Some of these results are doubtful; see the notes after them.", "values": {"formation_energy_eV_per_atom": -0.082, "energy_above_hull_meV_per_atom": 246, "cohesive_energy_eV_per_atom": 4.87, "band_gap_eV": 1.94, "gap_is_direct": false, "least_direct_gap_eV": 1.96, "density_g_per_cm3": 2.53, "volume_Å3_per_atom": 12.97, "magnetic_order": "none", "formation_energy_with_spin_orbit_eV_per_atom": -0.081, "band_gap_with_spin_orbit_eV": 1.89, "least_direct_gap_with_spin_orbit_eV": 1.89, "covalent_groups_of_non_metals_per_formula_unit": {"C12H9IN2": 1}, "dimensions_of_bonding": 0, "is_polar": false, "nearest_neighbours_Å": {"H–C": 1.08, "N–C": 1.29, "C–C": 1.38, "N–Zn": 2.05, "C–I": 2.1, "Zn–Br": 2.34}, "neighbours": {"N1 and N2": "2 C at 1.29 to 1.40 Å (119 to 122° apart) and 1 Zn at 2.05 to 2.07 Å", "H1, H2, H3, H4, H5, H6, H7, H8 and H9": "1 C at 1.08 to 1.09 Å", "Zn": "2 N at 2.05 and 2.07 Å (81° apart) and 2 Br at 2.34 and 2.36 Å [ZnN₂Br₂, with angles of 81 to 125°]", "C1, C3, C4, C7, C9, C10 and C12": "1 H at 1.08 to 1.09 Å and 2 C at 1.38 to 1.40 Å (C–C–C 119 to 120°)", "C2 and C6": "1 H at 1.08 to 1.09 Å, 1 N at 1.29 to 1.33 Å and 1 C at 1.39 to 1.45 Å (N–C–C 119 to 122°)", "C5 and C8": "1 N at 1.35 to 1.40 Å and 2 C at 1.39 to 1.45 Å", "C11": "2 C at 1.39 Å (121° apart) and 1 I at 2.10 Å", "I": "1 C at 2.10 Å", "Br1 and Br2": "1 Zn at 2.34 to 2.36 Å"}, "lowest_mixture_of_other_formulas": [{"formula": "C", "share_of_atoms": 0.426}, {"formula": "NH4Br", "space_group": "P-43m", "share_of_atoms": 0.222, "formation_energy_eV_per_atom": -0.6, "structure_is_from": "the Materials Project"}, {"formula": "Zn(NH3)2Br2", "space_group": "Pnma", "share_of_atoms": 0.204, "formation_energy_eV_per_atom": -0.655, "structure_is_by_analogy": true}, {"formula": "CH4", "space_group": "I-43m", "share_of_atoms": 0.093, "formation_energy_eV_per_atom": -0.258, "structure_is_from": "the Materials Project"}, {"formula": "ZnI2", "space_group": "I4_1/acd", "share_of_atoms": 0.056, "formation_energy_eV_per_atom": -0.673, "structure_is_from": "the Materials Project"}], "energy_above_that_mixture_meV_per_atom": 246}, "structure": {"cell": {"a": 7.586, "b": 8.748, "c": 11.159, "alpha": 88.18, "beta": 71.34, "gamma": 86.34}, "sites": [["N", "2i", 0.0469, 0.0269, 0.2383], ["N", "2i", 0.2498, 0.9429, 0.0027], ["H", "2i", 0.0354, 0.4418, 0.3491], ["H", "2i", 0.1379, 0.0216, 0.5875], ["H", "2i", 0.1564, 0.7549, 0.5068], ["H", "2i", 0.2339, 0.3649, 0.1336], ["H", "2i", 0.2652, 0.6579, 0.9329], ["H", "2i", 0.3554, 0.1612, 0.9744], ["H", "2i", 0.4021, -0.0046, 0.4135], ["H", "2i", 0.4365, 0.1085, 0.7933], ["H", "2i", 0.4264, 0.5536, 0.7217], ["Zn", "2i", 0.1022, 0.815, 0.1576], ["C", "2i", 0.0378, 0.3252, 0.3186], ["C", "2i", 0.0588, 0.9319, 0.6458], ["C", "2i", 0.0681, 0.7836, 0.6019], ["C", "2i", 0.1499, 0.2827, 0.1982], ["C", "2i", 0.1511, 0.1324, 0.161], ["C", "2i", 0.2633, 0.0806, 0.0359], ["C", "2i", 0.3402, 0.7334, 0.8573], ["C", "2i", 0.3443, 0.8892, 0.8802], ["C", "2i", 0.4363, 0.9864, 0.7808], ["C", "2i", 0.4306, 0.6744, 0.7379], ["C", "2i", 0.4736, 0.2286, 0.3589], ["C", "2i", 0.472, 0.0727, 0.3378], ["I", "2i", 0.3331, 0.311, 0.5413], ["Br", "2i", 0.1203, 0.3432, 0.8677], ["Br", "2i", 0.3135, 0.6736, 0.2396]], "relaxed_in": "r²SCAN+rVV10", "before_relaxation": {"source": "a measured one from the Crystallography Open Database", "space_group": "P-1", "cell": {"a": 7.75, "b": 8.831, "c": 11.27, "alpha": 89.44, "beta": 71.66, "gamma": 87.81}, "sites": [["N", "2i", 0.0476, 0.0242, 0.2402], ["N", "2i", 0.2488, 0.9397, 0.0057], ["H", "2i", 0.0254, 0.4245, 0.3453], ["H", "2i", 0.1261, 0.006, 0.5927], ["H", "2i", 0.1457, 0.7584, 0.523], ["H", "2i", 0.2115, 0.3528, 0.1457], ["H", "2i", 0.2833, 0.666, 0.9222], ["H", "2i", 0.3354, 0.1443, 0.9833], ["H", "2i", 0.4157, 0.0096, 0.3979], ["H", "2i", 0.4307, 0.0878, 0.7993], ["H", "2i", 0.4352, 0.5696, 0.7236], ["Zn", "2i", 0.1046, 0.8102, 0.1595], ["C", "2i", 0.0314, 0.3245, 0.3187], ["C", "2i", 0.0582, 0.9334, 0.6456], ["C", "2i", 0.0705, 0.7844, 0.6028], ["C", "2i", 0.1424, 0.2819, 0.1999], ["C", "2i", 0.1478, 0.1307, 0.1637], ["C", "2i", 0.2588, 0.0783, 0.0384], ["C", "2i", 0.3443, 0.7307, 0.8585], ["C", "2i", 0.345, 0.8866, 0.8823], ["C", "2i", 0.4332, 0.9841, 0.7848], ["C", "2i", 0.4352, 0.6728, 0.7394], ["C", "2i", 0.4746, 0.2296, 0.3554], ["C", "2i", 0.4756, 0.074, 0.3336], ["I", "2i", 0.3372, 0.3105, 0.5378], ["Br", "2i", 0.1225, 0.3419, 0.8659], ["Br", "2i", 0.3104, 0.6758, 0.2411]]}}, "measured": ["Measured at 100 K: a = 7.750 Å, b = 8.831 Å, c = 11.270 Å, α = 89.44°, β = 71.66° and γ = 87.81° (Dehghanpour et al., Acta Crystallographica E, 2007; COD 2216135). The relaxed volume is 4.3% smaller. In the measured cell, the relaxed fractional coordinates put every atom but H within 0.06 Å of its measured place, and every H within 0.22 Å. A measured place of H is often rough, above all where it was found with X-rays, which hardly see H and put it too near the atom that it is bonded to."], "notes_on_the_results": {"notes": ["DFT reaches this structure both by itself and after a learned potential has taken the relaxation's first steps. No distortion of lower symmetry was looked for, except any that an order of spins or orbitals brings, so the crystal may be unstable against one.", "The strongest bonds, judged by their lengths, form separate ZnC₁₂N₂H₉IBr₂ groups, and the shortest contact between those is H–H at 2.31 Å. Between atoms other than H it is C–Br at 3.27 Å.", "The formation energy is relative to N₂ molecules, H₂ molecules, hcp Zn, graphite, solid I₂ and solid Br₂.", "No moments survive from a start with parallel spins.", "The band gap is indirect, from the zone-boundary point k = (0.5, 0.5, 0.5) to the zone-boundary point k = (0.5, 0, 0.5). The least direct gap lies at the zone-boundary point k = (0.5, 0, 0.5). Here k is in the reciprocal axes of the conventional cell.", "In our tests on crystals of molecules, so narrow a gap in r²SCAN+rVV10 was typically 25 to 40% narrower than HSE06's, which may itself be too narrow."]}, "run_times": {"relaxation_and_ground_state": ["The learned potential PET-MAD, first guess at the structure, which DFT may not use (54 atoms): 43 s on 4 vCPUs (AMD EPYC).", "r²SCAN+rVV10 single point, 3 runs (54 atoms): from 9 s (12 k-points) to 32 s (18 k-points, spin-polarised) on 16 vCPUs (Intel Xeon), summing to 69 s.", "r²SCAN+rVV10 relaxation, 5 runs (54 atoms): from 9 s (18 k-points, 2 steps) to 82 s (18 k-points, 13 steps) on 16 vCPUs, summing to 2.8 min.", "r²SCAN+rVV10 single point with band energies, 3 runs (54 atoms, 18 k-points): from 15 s (bands at 45 k-points) to 72 s (bands at 96 k-points) on 16 vCPUs, summing to 1.8 min.", "r²SCAN+rVV10+SOC single point with band energies (54 atoms, 12 k-points, bands at 11 k-points): 35 s on 16 vCPUs (Intel Xeon).", "Together these used 1.7 vCPU-hours."]}}